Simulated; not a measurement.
{"formula": "SrCa2LaPt", "space_group": "P4/mmm", "property": "optical response and colour of a metal", "method": {"name": "r²SCAN", "program": "dft", "known_error": "In our tests on 21 metals, its reflectance near 633 nm missed the measured one by 4 percentage points in the median, but by 19 to 28 in copper, TiN and AuAl₂, and in an earlier test by 38 in VN."}, "notes": ["The spectrum is that of independent particles, without local fields or spin–orbit coupling. The free electrons' damping isn't calculated, but taken as 0.1 eV. The transitions between bands are smeared by 0.1 eV, and their lifetimes, which would smooth peaks and dips, are left out.", "A reflectance is a flat surface's at normal incidence, and the colour is that of its mirror reflection in daylight. They and ε are means over polarisations. The film is free-standing and has that mean ε, and the sunlight is AM1.5G. The sphere is far smaller than the wavelength, and a value for a range is a mean over photon energy.", "r²SCAN misplaces the f levels of La, so the transitions from or to them are unreliable.", "The lowest plasmon is taken as the first energy at which ε₁ rises through zero with an ε₂ under 2, or under 5 if that zero is sharp. The strongest peak of energy loss can lie far higher. Over 8 eV ε₁ often grazes zero, so the plasmon can be many eV wide, and another zero could have counted. Its energy hasn't been tested against measurement."], "structure": {"cell": {"a": 5.842, "c": 5.613}, "sites": [["Sr", "1a", 0, 0, 0], ["Ca", "2e", 0, 0.5, 0.5], ["La", "1c", 0.5, 0.5, 0], ["Pt", "1d", 0.5, 0.5, 0.5]], "relaxed_in": "r²SCAN", "starting_structure": "a calculated one from the Alexandria database"}, "values": {"unscreened_plasma_energy_of_free_electrons_eV": 2.79, "least_unscreened_plasma_energy_over_polarisations_eV": 2.51, "polarisation_of_plasmon_and_onset": "along c", "lowest_plasmon_eV": 10.49, "interband_onset_eV": null, "reflectance_percent": {"450 nm": 48, "550 nm": 54, "633 nm": 58, "650 nm": 60}, "permittivity_at_633_nm": {"ε1": -5.6, "ε2": 10}, "interband_ε2": {"0.5 eV": 51, "0.75 eV": 33, "1 eV": 23, "1.25 eV": 21, "1.5 eV": 18, "2 eV": 9.8, "3 eV": 5.6, "5 eV": 3.5}, "plasmonic_quality_−ε1/ε2_at_633_nm": 0.55, "colour_CIELAB": {"L*": 79, "a*": -1, "b*": 7, "C*": 7}, "sunlight_absorbed_by_an_opaque_piece_percent": 42, "daylight_through_a_10_nm_film_percent": 43, "width_of_hyperbolic_range_eV": 0.0, "absorption_of_a_small_sphere_in_water_um2_per_um3": {"400 to 700 nm": 40, "700 to 1350 nm": 7.1}, "mean_interband_ε2_from_800_to_2500_nm": 27}, "ground_state": {"method": "r²SCAN", "program": "dft", "energy_above_hull_meV_per_atom": 32, "magnetic_order": "none"}, "notes_on_the_results": {"notes": ["The free electrons' plasma energy is 2.79 eV (2.5 across c and 3.3 along c). The plasmon is given for light polarised along c, where the crystal conducts best. That polarisation's ε₁ first rises through zero at 0.72 eV, but with an ε₂ of 20 that is too damped to count as a plasmon. The lowest zero that is sharp, or has little loss, is the plasmon at 10.49 eV. By axis, the lowest plasmons are: 4.45 eV (a zero at 3.89 eV is too damped) across c and none under 8 eV (a zero at 0.72 eV is too damped) along c.", "Up to 8 eV, the mean ε₂ of the transitions between bands has a local peak of 3.5 at 5.1 eV. For light polarised along c, the ε₂ of the transitions between bands is already over 1 at 0.3 eV, the lowest energy that is looked at, so no onset is given. A clear window, in which it stays under 1 just above the plasmon, is looked for only where the plasmon lies under 5 eV.", "At 633 nm, depending on the polarisation, it reflects 60% across c and 54% along c, a contrast of 7 points by the unrounded values.", "Between 0.5 and 5 eV, a small sphere of it in water absorbs with its most prominent peak at 3.18 eV, where its cross-section for each volume is 72 μm² per μm³ and ε is −2.1 + 2.9i for the polarisation that absorbs most. The sphere's plasmon needs ε₁ near −3.5 and a small ε₂.", "From 0.73 eV to 1.72 eV, ε₁ is negative for one polarisation and positive for another, and that is the widest of several such stretches. But to count as hyperbolic it has to be larger in size than ε₂ in both, and no such range is 0.05 eV wide. Within that stretch it comes nearest at 0.94 eV, where ε is −14 + 27i across c and 6.4 + 21i along c."]}, "run_times": {"this_property": ["r²SCAN single point with independent-particle optics (5 atoms, 320 k-points, 80-point k-mesh for the optics, 114 bands, k·p interpolation between the k-points): 46 s on 4 vCPUs (AMD EPYC)."]}}